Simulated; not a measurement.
{"formula": "Na3Mg2SbSe6", "space_group": "C2/m", "property": "spin–orbit splittings at the band edges", "method": {"name": "r²SCAN with spin–orbit coupling", "program": "dft", "known_error": "In our tests on 11 semiconductors with no atom heavier than tellurium, r²SCAN's split-off energies were typically 5% under the measured ones (in Carrier and Wei, arXiv:cond-mat/0403409), while its gaps are usually too narrow, and its spin splittings have had only one test against measurement (Sakano et al., arXiv:1205.3005)."}, "notes": ["The bands, and so the gap, were made self-consistent with spin–orbit coupling, with no atom moved.", "The crystal has an inversion, which with time reversal keeps every level twofold, so no band's spins are split.", "Coordinates of k are in the reciprocal axes of the conventional cell."], "caution": "The crystal's structure or ground state is in some doubt; see the notes after the results.", "values": {"r²SCAN_gap_without_the_coupling_eV": 0.68, "r²SCAN_gap_with_the_coupling_eV": 0.66, "valence_top_at": "Γ", "conduction_bottom_at": "near k = (0.65, 0, −0.5)", "valence_spin_splitting_meV": 0, "valence_spin_splitting_coefficient_α_eV_Å": 0, "conduction_spin_splitting_meV": 0, "conduction_spin_splitting_coefficient_α_eV_Å": 0}, "structure": {"cell": {"a": 6.827, "b": 11.822, "c": 7.293, "beta": 108.18}, "sites": [["Na", "2a", 0, 0, 0], ["Na", "4g", 0, 0.3369, 0], ["Mg", "4h", 0, 0.1669, 0.5], ["Sb", "2d", 0, 0.5, 0.5], ["Se", "4i", 0.2471, 0, 0.715], ["Se", "8j", 0.2345, 0.3377, 0.7182]], "relaxed_in": "r²SCAN", "starting_structure": "a calculated one from the Alexandria database"}, "ground_state": {"method": "r²SCAN", "program": "dft", "energy_above_hull_meV_per_atom": 7, "magnetic_order": "none"}, "notes_on_the_results": {"notes": ["Without the coupling, neither edge is a threefold level that lies clear of the other bands, so no split-off energy is given.", "The remaining notes are on the crystal's structure and ground state.", "Without spin–orbit coupling, a narrow gap in r²SCAN of a compound of Sb, Te, Hg or Tl can be too wide as well as too narrow."]}, "run_times": {"this_property": ["r²SCAN+SOC single point with band energies (12 atoms, 63 k-points, with a search for the band edges over many further k-points): 38 s on 16 vCPUs (Intel Xeon)."]}}